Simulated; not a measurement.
{"material": "amorphous Si₆₀Y₂₃Mg₁₇ oxide", "family": "silicate, aluminate and oxynitride glasses", "design": {"Al": 0, "Mg": 17, "Sr": 0, "La": 0, "Y": 23, "Sc": 0, "Ta": 0, "Ti": 0, "nitrogen": 0}, "nominal_atomic_percent": {"Si": 22.1, "Y": 8.47, "Mg": 6.26, "O": 63.17}, "method": "A learned potential (a NEP fitted to r²SCAN) cooled 16 melts of about 400 atoms from 3914 K at 7 K/ps in LAMMPS. Anions were kept from pairing in the melts, and any percentage of N in the name is of the anions. The densities and neighbours are the potential's, at 300 K, over the 16 that stayed amorphous. The mean coordination counts the anions around a cation, which lie within 2.7 Å of Mg, 2.1 Å of Si and 3 Å of Y. The neighbours are counted in the same way. The rest are means over small cells, which the potential quenched faster. r²SCAN in the DFT code relaxed the atoms without spin, in a cell whose volume the potential had set, and HSE06 was run on the result. A gap lies between a cell's highest filled and lowest empty levels at Γ, so tail and defect states count. The formation energy is from the elements' crystals and O₂ and N₂ molecules, with no correction. The quench is many orders of magnitude faster than any real melt's, and the glass has no hydrogen or pores, so a deposited film may be denser or lighter. This composition may crystallise or unmix when it is really melted.", "check_against_measurements": {"summary": "This method's density was compared with 56 measurements on bulk silicate, aluminate and oxynitride glasses, of which 23 were new after the potential's last refit. It was 4% low on average and 11% low at worst, in the only glass with Ta, and a change between two glasses was off by 3.7% (root mean square). Only one glass had Ti, and every one with nitrogen also had Mg, Sr, Sc, Y or La. The number density is the same quantity over the known mean mass, so it has the same errors. No deposited film was compared, and nor was any gap, formation energy or coordination number.", "properties": {"density": {"bar": "met", "least_change_taken_as_resolved": "8%"}, "number density": {"bar": "met", "least_change_taken_as_resolved": "8%"}}}, "density_g_per_cm3": {"mean": 3.097, "standard_error": 0.009}, "atoms_per_nm3": {"mean": 73.498, "standard_error": 0.21}, "mean_coordination": {"mean": 4.703, "standard_error": 0.007}, "formation_energy_ev_per_atom": {"mean": -3.128, "standard_error": 0.013}, "r2scan_gap_ev": {"mean": 4.945, "standard_error": 0.065}, "hse06_gap_ev": {"mean": 6.036, "standard_error": 0.066}, "each_glass_density_g_per_cm3": [3.056, 3.104, 3.134, 3.087, 3.079, 3.133, 3.033, 3.045, 3.134, 3.163, 3.084, 3.131, 3.093, 3.087, 3.103, 3.091], "neighbours": {"Mg": {"O": {"number": 4.745, "distance_angstrom": 2.079}}, "Si": {"O": {"number": 4.004, "distance_angstrom": 1.632}}, "Y": {"O": {"number": 6.493, "distance_angstrom": 2.368}}}, "small_cells": {"asked": 6, "relaxed": 6, "with_hse06": 6, "whose_relaxation_ended_early": 0, "with_crystalline_order": 0}, "run_times": ["a learned potential's quench at 7 K/ps in LAMMPS, 4 melts to a run, 4 runs (399 to 402 atoms): 3,793 to 4,166 s each on 4 vCPUs (AMD EPYC).", "a learned potential's quench of 6 small cells in LAMMPS (79 atoms): 273 s on 4 vCPUs (AMD EPYC).", "r²SCAN relaxation, 6 runs (79 to 81 atoms): 23 to 92 s each on 16 vCPUs (AMD EPYC).", "r²SCAN single point, 6 runs (79 to 81 atoms): 5 to 11 s each on 16 vCPUs (AMD EPYC).", "HSE06 single point, 6 runs (79 to 81 atoms): 16 to 30 s each on 16 vCPUs (AMD EPYC)."]}